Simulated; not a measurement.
{"formula": "FeSi", "space_group": "P2_13", "property": "the electronic and static permittivities, Born charges and optical vibrations at Γ", "method": {"name": "the dielectric response, starting from the crystal as relaxed in r²SCAN+D4", "program": "our DFT code", "run_in": "r²SCAN+D4, with PBEsol+U's ε∞", "by_quantity": ["birefringence: PBEsol+U, on the structure from r²SCAN+D4, of the electrons alone, at long wavelengths; in size", "electronic permittivity: PBEsol+U, on the structure from r²SCAN+D4", "refractive index: PBEsol+U, on the structure from r²SCAN+D4, of the electrons alone, at long wavelengths"], "in_general": "Perturbation theory gives the electronic permittivity and, except in most magnets, the Born charges. Where it can't take the ground state's functional, another stands in. Harmonic vibrations give the ions' part. Against measurements, r²SCAN's electronic permittivity was typically 5% off (HSE06's 2%), at worst 31% high or 66% low, and the top frequency 3%. Across 120 crystals, r²SCAN's static permittivity was typically 4% off below 20, and 21% above. Our DFT code gives the electrons' response and force constants. A repeat uses VASP. Our own scripts take slopes where runs give only forces or Berry phases, impose symmetry and sum rules, find the modes, and apply Gonze and Lee's formulas."}, "caution": "Some of these results are doubtful; see the notes after them.", "values": {"electronic_permittivity": "40.08 (in PBEsol+U, on the structure from r²SCAN+D4)", "static_permittivity": 56.6, "refractive_index": "6.331 (in PBEsol+U, on the structure from r²SCAN+D4)", "birefringence": "0 (in PBEsol+U, on the structure from r²SCAN+D4)", "lowest_optical_vibration_at_Γ_in_cm⁻¹": "229 (in r²SCAN+D4)", "highest_vibration_at_Γ_without_the_longitudinal_shift_in_cm⁻¹": "490 (in r²SCAN+D4)", "highest_vibration_at_Γ_with_the_longitudinal_shift_in_cm⁻¹": 516}, "structure": {"cell": {"a": 4.391}, "sites": [["Fe", "4a", 0.113, 0.113, 0.113], ["Si", "4a", 0.4087, 0.4087, 0.4087]], "relaxed_in": "r²SCAN+D4", "starting_structure": "a calculated one from the Materials Project"}, "notes_on_the_results": {"notes": ["Our DFT code calculated the vibrations at Γ and the Born charges in r²SCAN+D4, from the forces and the Berry phases with atoms moved, for the relaxed crystal, in its magnetic order and averaged over that order's domains. Perturbation theory here doesn't take that functional with spin, so the electronic permittivity is PBEsol+U's, on the same structure. HSE06 gave no electronic permittivity. The electrons settled in another magnetic state. So PBEsol stood in, with a U of 3.5 eV on Fe. In our tests PBEsol+U's value was 8 to 34% above HSE06's in seven magnets, so it doesn't compare well with another crystal's in HSE06.", "Electronic permittivity ε∞, with the ions held: 40.08. Well below the gap and above the vibrations, the mean gives a refractive index of 6.331.", "Born charges in e, as means over directions: Fe −4.32 (principal values −4.82, −4.82 and −3.32), Si +4.32.", "Static permittivity, with the ions free and the cell held: 56.6. Of the 16.5 that the ions add to the mean, 9.59 comes from the vibration at 367 cm⁻¹ (kinetic energy 51% Fe and 49% Si), 3.07 from that at 490 cm⁻¹ (82% Si and 18% Fe) and 3.00 from that at 268 cm⁻¹ (61% Fe and 39% Si). The polar vibrations' mean frequency, weighted by what each adds and taken over inverse squares, is 354 cm⁻¹.", "Optical vibrations at Γ, without the longitudinal shift, in cm⁻¹: 229 (×2), 264, 268* (×3), 317* (×3), 364 (×2), 367* (×3), 380* (×3), 425, 490* (×3). Those marked * are infrared-active. The lowest one's kinetic energy is 56% Fe and 44% Si, and the highest one's 82% Si and 18% Fe. With the field that a long polar wave brings, the highest frequency in any direction is 516 cm⁻¹.", "A comparison in PBEsol, with a U of 3.5 eV on Fe, without dispersion forces, on the crystal relaxed again, gave no result. In PBEsol+U the crystal has no gap, so it screens a steady field completely."], "on_the_method": {"caveats": ["Our DFT code calculated the vibrations at Γ and the Born charges in r²SCAN+D4, from the forces and the Berry phases with atoms moved, for the relaxed crystal, in its magnetic order and averaged over that order's domains. Perturbation theory here doesn't take that functional with spin, so the electronic permittivity is PBEsol+U's, on the same structure. HSE06 gave no electronic permittivity. The electrons settled in another magnetic state. So PBEsol stood in, with a U of 3.5 eV on Fe. In our tests PBEsol+U's value was 8 to 34% above HSE06's in seven magnets, so it doesn't compare well with another crystal's in HSE06."]}}, "run_times": {"this_calculation": ["Our DFT code, r²SCAN+D4 finite-difference Γ-point phonons with their ground state (8 atoms, 432 k-points, spin-polarised): 50 min on 16 vCPUs (AMD EPYC).", "Our DFT code, r²SCAN+D4 single point with Berry-phase polarisation, 13 runs (8 atoms, 9×9×9 k-mesh, spin-polarised): 1.9 to 27 min each on 16 vCPUs, summing to 2.5 h.", "Our DFT code, r²SCAN+D4 single point with Berry-phase polarisation, with its SCF unconverged (8 atoms, 9×9×9 k-mesh, spin-polarised): 16 min on 16 vCPUs (AMD EPYC).", "Our DFT code, HSE06 single point (8 atoms, 96 k-points, spin-polarised): 9.3 min on 16 vCPUs (Intel Xeon).", "Our DFT code, HSE06 DFPT permittivity and Born charges with their ground state (8 atoms, 96 k-points, 10×10×10 k-mesh for the field's response in a reduced basis, 3×3×3 k-mesh for the exact exchange in that response, spin-polarised): 19 min on 32 vCPUs (AMD EPYC).", "Our DFT code, PBEsol+U single point, 14 runs (8 atoms, spin-polarised): from 4 s (54 k-points, light settings) to 96 s (432 k-points) on 4 vCPUs, summing to 6.2 min.", "Our DFT code, PBEsol+U single point (8 atoms, 972 k-points, spin-polarised): 99 s on 16 vCPUs (AMD EPYC).", "Our DFT code, PBEsol+U search for the lowest filling of the orbitals, 3 runs (8 atoms, 36 k-points, spin-polarised, light settings): 6 to 15 s each on 4 vCPUs, summing to 31 s.", "Our DFT code, PBEsol+U single point with band energies, 7 runs (8 atoms, spin-polarised): from 26 s (972 k-points, bands at 39 k-points) to 63 s (972 k-points, bands at 30 k-points) on 16 vCPUs, summing to 4.7 min.", "Our DFT code, PBEsol+U single point with band energies, 2 runs (8 atoms, 432 k-points, spin-polarised): 54 s (bands at 51 k-points) and 72 s (bands at 20 k-points) on 4 vCPUs (Intel Xeon).", "Our DFT code, PBEsol+U DFPT permittivity and Born charges with their ground state (8 atoms, 432 k-points, 896-point non-uniform k-mesh for the field's response in a reduced basis, spin-polarised): 6.5 min on 16 vCPUs (AMD EPYC).", "Our DFT code, PBEsol+U relaxation, with its SCF unconverged (8 atoms, 200 k-points, spin-polarised, 2 steps): 74 s on 16 vCPUs (AMD EPYC).", "Our DFT code, PBEsol+U relaxation, 2 runs (8 atoms, spin-polarised): 32 s (392 k-points, 3 steps) and 5.7 min (200 k-points, 10 steps) on 16 vCPUs (AMD EPYC).", "Together these used 77 vCPU-hours."]}}